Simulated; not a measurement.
{"formula": "Mg6InSn", "space_group": "P4/mmm", "property": "orbital make-up of the electronic states", "method": {"name": "r²SCAN, with Löwdin's projections of the states", "program": "our DFT code", "known_error": "In our tests on 61 crystals, our DFT code and VASP agreed within 0.05 eV on a centre and 1 point on a share nine times in ten, but another choice of orbitals often changes a share by 10 to 60% of itself, and typically moves a centre by 0.1 eV, or by 0.3 for an early metal's d and 0.7 for a metal's p."}, "notes": ["Our DFT code projects the states on free atoms' orbitals, made orthogonal by Löwdin's method, and our own script averages over energy, so counts and shares are approximate.", "A shell's centre is the mean energy of the middle 80% of its filled states, over all its element's atoms, and its marks are the means around their 10% and 90% points. Its count includes its share of the bonds, so a formally empty shell has one too.", "Energies are from the Fermi level, and states are counted down to −17 eV. A shell may have gaps between its marks, so its centre is a mean and needn't be a level. Weight in a distant band can pull a mark far out, and the centre too.", "Densities of states are of both spins, and are converged to about 5%, except beside narrow peaks and in dips. Those at the Fermi level are averaged over about 0.1 eV, so beside a steep edge they take in its tail.", "These states are calculated without spin–orbit coupling, which would split In 5p and Sn 5p."], "caution": "Some of these results are doubtful; see the notes after them.", "values": {"filled_shells": {"In 5s": {"electrons_per_atom": 1.7, "centre_eV": -5.63, "lower_mark_eV": -7.7, "upper_mark_eV": -2.0}, "In 5p": {"electrons_per_atom": 3.6, "centre_eV": -2.47, "lower_mark_eV": -5.2, "upper_mark_eV": -0.5}, "Sn 5s": {"electrons_per_atom": 1.8, "centre_eV": -7.49, "lower_mark_eV": -9.0, "upper_mark_eV": -3.2}, "Sn 5p": {"electrons_per_atom": 4.2, "centre_eV": -2.74, "lower_mark_eV": -5.1, "upper_mark_eV": -0.7}}, "states_at_the_fermi_level_per_eV_per_atom": 0.37, "mean_states_per_eV_per_atom_in_ranges_from_the_fermi_level": {"−1.5 to 0 eV": 0.37, "−0.3 to 0 eV": 0.36, "0 to 0.3 eV": 0.37, "0 to 1.5 eV": 0.34}, "shares_at_the_fermi_level_percent": {"In 5p": 24, "Sn 5p": 15, "In 5s": 2, "Sn 5s": 1, "the rest": 58}, "states_at_the_fermi_level_per_eV_per_atom_of_its_element": {"In 5s": 0.054, "In 5p": 0.72, "Sn 5s": 0.041, "Sn 5p": 0.44}}, "structure": {"cell": {"a": 4.458, "c": 8.926}, "sites": [["Mg", "1a", 0, 0, 0], ["Mg", "1b", 0, 0, 0.5], ["Mg", "4i", 0, 0.5, 0.2486], ["In", "1c", 0.5, 0.5, 0], ["Sn", "1d", 0.5, 0.5, 0.5]], "relaxed_in": "r²SCAN", "starting_structure": "a calculated one from the Alexandria database"}, "ground_state": {"method": "r²SCAN", "program": "our DFT code", "energy_above_hull_meV_per_atom": 30, "magnetic_order": "none"}, "notes_on_the_results": {"notes": ["Within 1.5 eV of the Fermi level the density of states, per eV and atom and averaged over about 0.1 eV, is highest (0.47) at the upper end of that range. Within 1.5 eV of the Fermi level it is lowest (0.25) at +1.05 eV.", "The rest of the states lies in shells that aren't named, such as most elements' outer s, or in no orbital, as between the atoms. At the Fermi level it is so large that the named shells are a poor description. Most metals' empty p shells aren't projected on, so their neighbours' counts and shares take in part of that weight."]}, "run_times": {"this_property": ["Our DFT code, r²SCAN single point with density of states (8 atoms, 256 k-points, 1,800-point k-mesh for the density of states): 11 s on 16 vCPUs (AMD EPYC)."]}}